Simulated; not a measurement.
{"formula": "AgBe4SbO7", "space_group": "P6_3mc", "property": "Mössbauer parameters", "of": {"nucleus": "121Sb"}, "method": {"name": "r²SCAN", "program": "dft", "known_error": "In our tests its isomer shifts missed 16 measured ones by 0.5 mm/s on average, and its quadrupole couplings missed 83 measured ones of various elements, three of them Sb's, by 10% in the median."}, "notes": ["The parameters are for atoms at rest. Velocities are for the γ ray of 37.13 keV. The coupling is eQVzz, for the ground level's tabulated quadrupole moment Q of −543 mb (Stone, IAEA, INDC(NDS)-0833, 2021).", "The isomer shift is against InSb, from the density at the nucleus by a straight line that is fitted to the measured shifts of 16 sites. In our tests that line put InSb itself at +0.47 mm/s, and not at zero. How well it ranks similar crystals hasn't been tested.", "Spin–orbit coupling is left out, which can move the gradients at and beside Sb. In our tests it moved some heavy elements' by next to nothing, and Bi's in Bi₂Se₃ by over half.", "The remaining notes are on the crystal's structure and ground state.", "r²SCAN puts Cu's and Ag's filled d levels too high, so such a compound's gap is typically 0.8 to 1.5 eV too narrow, and can close."], "structure": {"cell": {"a": 5.456, "c": 8.892}, "sites": [["Ag", "2b", "1/3", "2/3", 0], ["Be", "2a", 0, 0, 0.0639], ["Be", "6c", 0.1656, 0.8344, 0.3116], ["Sb", "2b", "1/3", "2/3", 0.6247], ["O", "2a", 0, 0, 0.2496], ["O", "6c", 0.1615, 0.8385, 0.4964], ["O", "6c", 0.4954, 0.5046, 0.2535]], "relaxed_in": "r²SCAN", "starting_structure": "a guess, made by putting other elements into another crystal's structure, and relaxing or resizing it with learned potentials"}, "values": {"sites": {"Sb": {"isomer_shift_mm_per_s": 8.77, "quadrupole_coupling_mm_per_s": 0.11, "Vzz_1e21_V_per_m2": -0.24, "asymmetry": 0, "Vzz_axis": "along c"}}}, "ground_state": {"method": "r²SCAN", "program": "dft", "energy_above_hull_meV_per_atom": 0, "magnetic_order": "none"}, "notes_on_the_results": {"notes": ["By Löwdin's projections, Sb's valence shell holds 0.93 s and 1.72 p electrons, of which the p orbital along the axis of Vzz holds 0.58 electrons, and the two across it 0.57 each on average. These counts move charge from anions to cations, so they compare only between sites with like neighbours, and to about 0.03 electron. In our tests an imbalance of under 0.2 electron followed the gradient poorly. In a few test crystals an s electron was worth about −19 mm/s of shift, and a p electron +1."]}, "run_times": {"this_property": ["r²SCAN single point with electric field gradients (26 atoms, 245 k-points): 28 s on 4 vCPUs (Intel Xeon).", "r²SCAN single point (26 atoms, 245 k-points): 12 s on 4 vCPUs (AMD EPYC).", "Together these used 2.7 vCPU-minutes."]}}